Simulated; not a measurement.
{"formula": "BaCu3O4", "space_group": "Cmmm", "property": "Bader charges", "method": {"name": "r²SCAN, with Bader's analysis of the density", "program": "our DFT code", "known_error": "In our tests on over 100 crystals, our DFT code's and VASP's mean charges of an element differed by 0.01 e in the median, and by about 0.3 e at most, in perchlorates, where our DFT code's match a calculation with all the electrons."}, "notes": ["A Bader charge is not an oxidation state: in a salt it's usually smaller, and in an alloy it also counts how the atoms share the space.", "Our own script averages the atoms' charges, and gives any maximum of the density on a bond between two like atoms of a non-metal or metalloid to those atoms.", "The remaining notes are on the crystal's structure and ground state.", "r²SCAN can choose the wrong magnetic order, or give one to a crystal that really has none."], "caution": "The crystal's structure or ground state is in some doubt; see the notes after the results.", "values": {"mean_charges_e": {"Ba": 1.59, "Cu": 1.07, "O": -1.2}, "mean_basin_volumes_Å3": {"Ba": 23.8, "Cu": 13.4, "O": 13.9}}, "structure": {"cell": {"a": 5.508, "b": 10.973, "c": 3.955}, "sites": [["Ba", "2a", 0, 0, 0], ["Cu", "2c", 0.5, 0, 0.5], ["Cu", "4j", 0, 0.2472, 0.5], ["O", "8q", 0.2425, 0.3721, 0.5]], "relaxed_in": "r²SCAN", "starting_structure": "a calculated one from the Materials Project"}, "ground_state": {"method": "r²SCAN", "program": "our DFT code", "energy_above_hull_meV_per_atom": 11, "magnetic_order": "antiferromagnetic"}, "notes_on_the_results": {"notes": ["The remaining notes are on the crystal's structure and ground state.", "Learned potentials relaxed some other structures of this formula and put them higher, and DFT didn't calculate them, so one may still be lower.", "Without a U, the gap in r²SCAN of a compound with moments on an open d shell can be several times too narrow."]}, "run_times": {"this_property": ["Our DFT code, r²SCAN single point with Bader charges (16 atoms, 180 k-points, spin-polarised): 22 s on 16 vCPUs (AMD EPYC)."]}}